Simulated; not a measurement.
{"formula": "MoCr2Pt9", "space_group": "P4/mmm", "property": "orbital make-up of the electronic states", "method": {"name": "r²SCAN, with Löwdin's projections of the states", "program": "our DFT code", "known_error": "In our tests on 61 crystals, our DFT code and VASP agreed within 0.05 eV on a centre and 1 point on a share nine times in ten, but another choice of orbitals often changes a share by 10 to 60% of itself, and typically moves a centre by 0.1 eV, or by 0.3 for an early metal's d and 0.7 for a metal's p."}, "notes": ["Our DFT code projects the states on free atoms' orbitals, made orthogonal by Löwdin's method, and our own script averages over energy, so counts and shares are approximate.", "A shell's centre is the mean energy of the middle 80% of its filled states, over all its element's atoms, and its marks are the means around their 10% and 90% points. Its count includes its share of the bonds, so a formally empty shell has one too.", "Energies are from the Fermi level, and states are counted down to −12 eV, or −17 for Mo 4d and Cr 3d. A shell may have gaps between its marks, so its centre is a mean and needn't be a level. Weight in a distant band can pull a mark far out, and the centre too.", "Densities of states are of both spins, and are converged to about 5%, except beside narrow peaks and in dips. Those at the Fermi level are averaged over about 0.1 eV, so beside a steep edge they take in its tail.", "The rest of the states lies in shells that aren't named, such as most elements' outer s, or in no orbital, as between the atoms. Most metals' empty p shells aren't projected on, so their neighbours' counts and shares take in part of that weight.", "These states are calculated without spin–orbit coupling, which would split Pt 5d.", "The remaining notes are on the crystal's structure and ground state.", "r²SCAN puts the magnetic metals Cr, Fe and Co too low in energy beside many of their compounds, so one that has been made can seem unstable, most of all where that element is among its competing phases.", "r²SCAN can give a metal moments that are too large, or that the real one lacks, and can choose the wrong order."], "structure": {"cell": {"a": 3.913, "c": 11.76}, "sites": [["Mo", "1a", 0, 0, 0], ["Cr", "2g", 0, 0, 0.3385], ["Pt", "1c", 0.5, 0.5, 0], ["Pt", "2e", 0, 0.5, 0.5], ["Pt", "2h", 0.5, 0.5, 0.333], ["Pt", "4i", 0, 0.5, 0.1649]], "relaxed_in": "r²SCAN", "starting_structure": "a calculated one from the Alexandria database"}, "values": {"filled_shells": {"Mo 4d": {"electrons_per_atom": 5.1, "centre_eV": -3.53, "lower_mark_eV": -6.7, "upper_mark_eV": -0.5}, "Cr 3d": {"electrons_per_atom": 4.9, "centre_eV": -2.06, "lower_mark_eV": -5.2, "upper_mark_eV": -0.4}, "Pt 5d": {"electrons_per_atom": 8.9, "centre_eV": -3.79, "lower_mark_eV": -6.2, "upper_mark_eV": -1.1}}, "states_at_the_fermi_level_per_eV_per_atom": 1.03, "mean_states_per_eV_per_atom_in_ranges_from_the_fermi_level": {"−1.5 to 0 eV": 0.97, "−0.3 to 0 eV": 1.08, "0 to 0.3 eV": 0.9, "0 to 1.5 eV": 0.69}, "shares_at_the_fermi_level_percent": {"Pt 5d": 63, "Cr 3d": 23, "Mo 4d": 9, "the rest": 4}, "states_at_the_fermi_level_per_eV_per_atom_of_its_element": {"Mo 4d": 1.16, "Cr 3d": 1.41, "Pt 5d": 0.87}}, "ground_state": {"method": "r²SCAN", "program": "our DFT code", "energy_above_hull_meV_per_atom": 19, "magnetic_order": "ferromagnetic"}, "notes_on_the_results": {"notes": ["Within 1.5 eV of the Fermi level the density of states, per eV and atom and averaged over about 0.1 eV, is highest (1.09) at −0.15 eV. Within 1.5 eV of the Fermi level it is lowest (0.38) at the upper end of that range."]}, "run_times": {"this_property": ["Our DFT code, r²SCAN single point with density of states (12 atoms, 243 k-points, 1,734-point k-mesh for the density of states, spin-polarised): 47 s on 16 vCPUs (AMD EPYC)."]}}